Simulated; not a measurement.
{"formula": "RbKGeSe3", "space_group": "P-1", "property": "spin–orbit splittings at the band edges", "method": {"name": "r²SCAN with spin–orbit coupling", "program": "dft", "known_error": "In our tests on 11 semiconductors with no atom heavier than tellurium, r²SCAN's split-off energies were typically 5% under the measured ones (in Carrier and Wei, arXiv:cond-mat/0403409), while its gaps are usually too narrow, and its spin splittings have had only one test against measurement (Sakano et al., arXiv:1205.3005)."}, "notes": ["The bands, and so the gap, were made self-consistent with spin–orbit coupling, with no atom moved.", "The crystal has an inversion, which with time reversal keeps every level twofold, so no band's spins are split.", "Coordinates of k are in the reciprocal axes of the conventional cell.", "The remaining notes are on the crystal's structure and ground state.", "The gap in r²SCAN+rVV10 is typically 20 to 30% too narrow, by our tests."], "values": {"r²SCAN_gap_without_the_coupling_eV": 1.93, "r²SCAN_gap_with_the_coupling_eV": 1.91, "valence_top_at": "near k = (0, 0.13, 0.08)", "conduction_bottom_at": "zone-boundary point k = (0, 0.5, 0)", "valence_spin_splitting_meV": 0, "valence_spin_splitting_coefficient_α_eV_Å": 0, "conduction_spin_splitting_meV": 0, "conduction_spin_splitting_coefficient_α_eV_Å": 0}, "structure": {"cell": {"a": 6.984, "b": 7.836, "c": 8.643, "alpha": 87.66, "beta": 70.26, "gamma": 61.37}, "sites": [["Rb", "2i", 0.1123, 0.0521, 0.1834], ["K", "2i", 0.2895, 0.3008, 0.6258], ["Ge", "2i", 0.4254, 0.4402, 0.1895], ["Se", "2i", 0.1943, 0.6784, 0.4189], ["Se", "2i", 0.2425, 0.5247, -0.0202], ["Se", "2i", 0.4494, 0.8822, 0.7694]], "relaxed_in": "r²SCAN+rVV10", "starting_structure": "a calculated one from the Open Quantum Materials Database"}, "ground_state": {"method": "r²SCAN+rVV10", "program": "dft", "energy_above_hull_meV_per_atom": 0, "magnetic_order": "none"}, "notes_on_the_results": {"notes": ["Without the coupling, neither edge is a threefold level that lies clear of the other bands, so no split-off energy is given."]}, "run_times": {"this_property": ["r²SCAN single point (12 atoms, 36 k-points): 15 s on 4 vCPUs (Intel Xeon).", "r²SCAN single point (12 atoms, 120 k-points): 37 s on 16 vCPUs (Intel Xeon).", "r²SCAN single point with band energies, 2 runs (12 atoms, 36 k-points): 9 s (bands at 52 k-points) and 15 s (bands at 105 k-points) on 16 vCPUs.", "r²SCAN single point with band energies (12 atoms, 36 k-points, bands at 15 k-points): 20 s on 4 vCPUs (Intel Xeon).", "r²SCAN+SOC single point with band energies (12 atoms, 36 k-points, with a search for the band edges over many further k-points): 20 s on 16 vCPUs (AMD EPYC).", "Together these used 24 vCPU-minutes."]}}